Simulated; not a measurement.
{"title": "The residual resistivity of W2N (fcc metal with ordered N in half of its octahedral holes) with Si on sites of W, 6.2 for each 100 of all its sites, which is 9% of its W sites", "composition, at.%": {"W": 60.4, "N": 33.3, "Si": 6.2}, "the perfect crystal": "W2N (fcc metal with ordered N in half of its octahedral holes), I4_1/amd (141)", "series": ["The residual resistivity of W2N (fcc metal with ordered N in half of its octahedral holes) with Si on sites of W", "The residual resistivity of W2N (fcc metal with ordered N in half of its octahedral holes) with defects, about 6 for each 100 of all the crystal's sites", "The residual resistivity of nitrides with Si on sites of the other element, about 6 for each 100 of all the crystal's sites"], "method": "The Kubo–Greenwood formula, summed by our own script on the levels and velocities of plane-wave PAW DFT in VASP 6.6.1, in r²SCAN, PBEsol and LDA, all on structures that PBEsol relaxed at 520 eV on 2×2×2 k-points. Each method has one self-consistent run on each cell, on 8 other inequivalent k-points, at 400 eV, with a Gaussian smearing of 0.1 eV and the PBE PAW datasets N, Si and W. The runs have no spin, and no moments were tried. A periodic cell conducts perfectly by itself, so each one's conductivity, as a mean over directions, was summed with an added scattering rate η of 0.1 to 0.5 eV (a Lorentzian's half width), and fitted to 1/(ρ + aη) + cη. The result is the cells' mean ρ, and the extrapolation is our own. The atoms are at rest, so it leaves out phonons, as well as grain boundaries, surfaces, spin–orbit coupling and localisation beyond the cell.", "structures found by": "Three supercells of different shapes each had 128 W and 64 N sites. In each, 12 random W atoms were replaced by Si. Each cell was shaken and relaxed on the learned potential PET-MAD, and PBEsol then relaxed its atoms and its cell. The disorder is frozen in, and wasn't annealed. We didn't calculate whether the crystal would hold so much, or would hold it in this form, so a real film may instead have other defects, clusters or a second phase.", "our tests": "We compared about 680 of our results with about 3 defects for each 100 sites, in PBEsol, with the dilute limit by another method and program, which they needn't match exactly. In hosts with ample carriers, about 530 defects with no spin gave a median of 0.99 times that limit, with four fifths between 0.78 and 1.22 times, and all between 0.3 and 2.5. Another 70 weak scatterers, whose limit is under 5 µΩ·cm, gave 0.8 to 2.3 times, and 34 that were run with spin 0.2 to 1.9. In semimetals and other hosts with few carriers, 46 gave 0.1 to 3.3 times. That leaves out the cases that we call unresolved and ten whose guests lay in another place, and no larger amount was compared. The functionals share these errors, so their spread is no bound on them.", "lab check": "This method narrowly passed its lab check on crystals. r²SCAN (or PBEsol, for three with moments) was off by a factor of 1.32 on average, where our limit for passing is 1.35, against the measured residual resistivities of 21 crystals with 2 to 26% of vacancies or solutes. It gave 0.6 to 1.3 times the measured value, but 3.5 times for one nitride whose perfect crystal is unstable. It put in the right order all ten pairs that differ only in amount, and whose measured values differ by over 20%. None had interstitials or exchanged atoms, and none was of NiAl, TiN, Ru, Mo, Rh or Ir.", "doubts": ["Some of these results are doubtful; see the notes after them."], "results": {"r²SCAN": {"the residual resistivity, in µΩ·cm": 118, "the same from each cell alone, µΩ·cm": [121, 123, 109], "the same from η of 0.2 to 0.6 eV, µΩ·cm": 120, "the same for the perfect crystal, which should give zero, µΩ·cm": 2.6, "states at the Fermi level, per eV and atom": 0.43, "the perfect crystal's states there": 0.56}, "PBEsol": {"the residual resistivity, in µΩ·cm": 113, "the same from each cell alone, µΩ·cm": [117, 119, 104], "the same from η of 0.2 to 0.6 eV, µΩ·cm": 116, "the same for the perfect crystal, which should give zero, µΩ·cm": 2.8, "states at the Fermi level, per eV and atom": 0.45, "the perfect crystal's states there": 0.6}, "LDA": {"the residual resistivity, in µΩ·cm": 113, "the same from each cell alone, µΩ·cm": [117, 119, 104], "the same from η of 0.2 to 0.6 eV, µΩ·cm": 116, "the same for the perfect crystal, which should give zero, µΩ·cm": 2.8, "states at the Fermi level, per eV and atom": 0.45, "the perfect crystal's states there": 0.6}}, "the methods' range, as % of their mean": 4, "the resistivity over the number of defects for each 100 of all the sites, µΩ·cm": {"r²SCAN": 19, "PBEsol": 18, "LDA": 18}, "each element's rough share of the states at the Fermi level within the atoms' spheres, in r²SCAN, %": {"W": 92, "N": 7, "Si": 1}, "the relaxed cells, in PBEsol": {"density, g/cm³": 16.5, "the perfect crystal's density, g/cm³": 17.8, "swelling over the perfect crystal with as many sites, % by volume (unsure by 0.5 points or more)": -0.4, "the largest principal strain of any cell against the perfect crystal, at equal volumes, % (unsure by up to 2 points)": 1.2, "rms move of the atoms from their sites, Å": 0.21, "shortest and typical distance from an atom of the first element to the nearest of the second, Å": {"Si–Si": [2.31, 3.15], "Si–N": [1.75, 1.86], "Si–W": [2.41, 2.49], "N–N": [2.43, 2.76], "N–W": [2.02, 2.09], "W–W": [2.6, 2.72]}}, "the first cell": {"vectors, Å": [[-6.373, -10.59, -4.037], [10.573, -6.356, -3.951], [2.16, -6.285, 11.86]], "atoms, Å": [["N", 2.11, -14.83, -3.85], ["N", 2.09, -12.7, -2.0], ["N", 2.17, -18.94, 3.96], ["N", 2.2, -16.86, 5.75], ["N", 4.26, -16.92, -0.05], ["N", 4.18, -14.78, 2.04], ["N", 6.33, -14.8, -3.86], ["N", 6.33, -12.71, -1.85], ["N", 6.39, -19.03, 3.95], ["N", 6.4, -16.87, 5.83], ["N", -4.28, -12.57, -0.09], ["N", 6.34, -16.92, -2.08], ["N", -2.18, -10.63, -4.06], ["N", -2.14, -8.44, -2.75], ["N", -2.02, -14.72, 3.88], ["N", -2.03, -12.77, 5.87], ["N", -0.07, -12.75, -0.08], ["N", -0.07, -10.55, 1.23], ["N", 2.11, -10.58, -3.87], ["N", 2.13, -8.47, -1.93], ["N", 2.2, -14.8, 3.97], ["N", 2.13, -12.63, 5.89], ["N", 4.14, -12.69, -0.07], ["N", 4.19, -10.56, 2.0], ["N", 6.34, -10.58, -3.81], ["N", 6.38, -8.5, -1.91], ["N", 6.38, -14.79, 3.91], ["N", 6.32, -12.64, 5.95], ["N", 8.48, -12.75, -0.01], ["N", 8.5, -10.5, 2.04], ["N", -2.09, -10.57, 4.62], ["N", 8.33, -14.74, 1.99], ["N", -0.01, -8.35, -0.02], ["N", -0.02, -6.4, 2.0], ["N", 0.04, -12.43, 7.89], ["N", 0.03, -10.5, 9.73], ["N", 2.07, -10.59, 4.0], ["N", 2.05, -8.4, 5.95], ["N", 4.24, -8.48, -0.12], ["N", 4.3, -6.3, 1.98], ["N", 4.29, -12.62, 7.87], ["N", 2.11, -4.25, -1.87], ["N", 6.25, -10.58, 3.87], ["N", 6.21, -8.38, 6.0], ["N", 8.48, -8.47, -0.14], ["N", 2.13, -16.91, -1.87], ["N", 8.58, -12.4, 8.03], ["N", 6.38, -4.23, -2.08], ["N", 10.71, -10.54, 3.92], ["N", 4.44, -18.96, 2.01], ["N", 0.01, -4.13, 0.05], ["N", -0.04, -2.11, 2.02], ["N", 0.02, -8.35, 8.12], ["N", 10.59, -12.64, 5.91], ["N", 2.13, -6.31, 3.7], ["N", 2.14, -4.2, 5.13], ["N", 4.22, -4.26, 0.12], ["N", -2.15, -12.65, -2.09], ["N", 4.27, -8.4, 7.92], ["N", -1.99, -16.94, 5.88], ["N", 6.41, -6.41, 4.02], ["N", -0.11, -14.77, 1.61], ["N", 2.17, -6.24, 11.12], ["N", 4.26, -14.81, -5.92], ["Si", -0.14, -10.58, -0.55], ["Si", 0.03, -14.97, 7.37], ["Si", 6.52, -12.59, 0.28], ["Si", 6.22, -8.63, -4.23], ["Si", 8.46, -16.62, 2.4], ["Si", 0.18, -8.52, 5.54], ["Si", 1.91, -6.45, 1.66], ["Si", 8.47, -11.11, 4.12], ["Si", 8.5, -9.03, 5.13], ["Si", 2.13, -4.43, 3.36], ["Si", 2.03, -6.22, 9.35], ["Si", -0.07, -14.63, -0.27], ["W", 2.02, -14.84, -1.72], ["W", 4.21, -14.81, -3.79], ["W", 4.11, -14.79, -0.06], ["W", 2.02, -14.83, 1.86], ["W", 2.17, -18.99, 6.04], ["W", 4.28, -18.98, 4.07], ["W", 2.14, -12.7, -4.09], ["W", -0.02, -12.7, -2.22], ["W", 4.32, -16.89, 2.04], ["W", 6.48, -16.99, -0.01], ["W", 6.42, -16.88, 3.73], ["W", 4.28, -16.87, 5.87], ["W", 6.33, -14.78, -1.68], ["W", -2.16, -8.33, 0.03], ["W", -2.0, -8.56, 3.87], ["W", 6.29, -14.64, 1.71], ["W", 4.23, -12.72, -5.82], ["W", -2.06, -12.49, 7.94], ["W", 6.35, -12.69, -4.01], ["W", 4.22, -12.72, -2.12], ["W", -4.21, -12.77, 1.94], ["W", -2.18, -12.51, 0.01], ["W", -2.09, -12.59, 3.83], ["W", 6.45, -19.18, 1.84], ["W", -2.17, -10.46, -1.99], ["W", 0.02, -10.66, -3.97], ["W", -2.13, -10.56, 1.86], ["W", -1.99, -14.82, 6.03], ["W", 0.06, -14.72, 3.86], ["W", -4.15, -8.42, -2.06], ["W", -0.05, -12.57, 1.96], ["W", 2.08, -12.69, 0.11], ["W", 2.12, -12.69, 3.77], ["W", 0.03, -12.82, 5.84], ["W", 2.0, -10.54, -1.77], ["W", 4.2, -10.66, -3.91], ["W", 4.09, -10.58, -0.09], ["W", 1.93, -10.57, 1.95], ["W", 2.13, -14.76, 6.09], ["W", 4.27, -14.71, 4.13], ["W", 4.25, -14.71, 7.82], ["W", -0.12, -8.43, -2.1], ["W", 4.27, -12.66, 2.03], ["W", 6.34, -12.66, 3.83], ["W", 4.24, -12.58, 5.79], ["W", 6.34, -10.62, -1.69], ["W", 8.46, -10.7, -3.92], ["W", 8.53, -10.54, -0.06], ["W", 6.35, -10.58, 1.8], ["W", 6.37, -14.75, 6.07], ["W", 8.51, -14.68, 4.12], ["W", 4.31, -8.44, -2.24], ["W", 8.43, -12.64, 2.11], ["W", 0.0, -6.46, 4.12], ["W", 10.58, -12.65, 3.72], ["W", 8.47, -12.73, 5.97], ["W", -0.02, -10.63, 4.07], ["W", 0.01, -10.38, 7.55], ["W", 8.52, -16.87, 5.86], ["W", -0.07, -8.57, 2.04], ["W", 2.12, -8.39, 0.17], ["W", 2.12, -8.43, 3.75], ["W", -2.14, -6.42, -1.94], ["W", 2.13, -12.52, 8.01], ["W", -0.07, -6.3, -0.17], ["W", 8.45, -12.71, -2.09], ["W", 2.28, -10.51, 6.07], ["W", 4.21, -10.53, 4.07], ["W", 4.3, -10.53, 7.85], ["W", 2.09, -10.47, 9.81], ["W", 4.29, -8.45, 2.02], ["W", 6.38, -8.41, 0.17], ["W", 6.23, -8.47, 3.88], ["W", 4.18, -8.48, 5.82], ["W", 2.09, -6.35, -1.88], ["W", 6.46, -12.57, 8.03], ["W", 4.21, -6.37, -0.11], ["W", 6.33, -10.47, 6.01], ["W", 8.54, -10.39, 7.62], ["W", 4.3, -4.21, -2.0], ["W", 8.5, -8.45, 2.02], ["W", 10.59, -8.34, 0.17], ["W", 4.39, -19.02, -0.1], ["W", 6.37, -6.36, -1.79], ["W", 10.72, -12.52, 8.0], ["W", 8.5, -6.39, 0.02], ["W", 6.36, -6.33, 1.9], ["W", 10.61, -10.45, 6.02], ["W", -4.16, -14.76, 3.88], ["W", 6.36, -21.22, 3.85], ["W", 2.09, -14.8, -5.99], ["W", -0.05, -4.22, 2.15], ["W", 2.12, -4.34, 0.24], ["W", 10.74, -10.54, 1.89], ["W", 10.46, -14.74, 6.25], ["W", 2.11, -8.34, 8.1], ["W", 0.02, -1.94, -0.06], ["W", 8.43, -8.46, -2.28], ["W", 2.2, -6.24, 5.9], ["W", 4.26, -6.46, 4.03], ["W", 4.23, -6.3, 7.83], ["W", 4.34, -4.19, 2.25], ["W", -0.01, -14.85, -3.95], ["W", -2.24, -14.82, 1.79], ["W", 4.41, -8.44, 10.01], ["W", 6.44, -8.38, 8.04], ["W", -2.09, -12.7, -4.17], ["W", -4.26, -12.69, -2.17], ["W", -0.07, -16.89, 2.05], ["W", 2.13, -17.15, 0.26], ["W", 2.15, -16.91, 3.62], ["W", 0.06, -16.93, 5.66], ["W", 4.22, -16.91, -5.92], ["W", -4.38, -10.62, -3.94], ["W", -4.25, -10.53, -0.26], ["W", 4.25, -16.9, -2.12]]}, "notes_on_the_results": {"doubts": ["In our other runs this crystal has imaginary harmonic phonons in PBEsol, though those hadn't converged with their meshes, and the perfect supercell's atoms moved little here. ", "In the relaxation up to 9 of a cell's atoms on sites moved by over 0.6 Å, so many of its defects may have changed their form, and the name says only how they began."]}, "run_times": ["relaxations with the learned potential PET-MAD, and not DFT, 4 runs (192 atoms): 22 to 58 s each on 4 vCPUs (Intel Xeon).", "PBEsol relaxation, in VASP, 9 runs (192 atoms): 1,532 to 5,925 s each on 32 vCPUs (AMD EPYC, Intel Xeon).", "r²SCAN single point with optical matrix elements, in VASP, 6 runs (192 atoms): 1,267 to 2,444 s each on 32 vCPUs (AMD EPYC, Intel Xeon).", "PBEsol single point with optical matrix elements, in VASP, 6 runs (192 atoms): 893 to 1,634 s each on 32 vCPUs (AMD EPYC, Intel Xeon).", "LDA single point with optical matrix elements, in VASP, 6 runs (192 atoms): 734 to 1,825 s each on 32 vCPUs (AMD EPYC, Intel Xeon)."]}